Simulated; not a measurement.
{"property": "local vibrational modes of a defect", "host": "germanium", "formula": "Ge", "defect": "Si on a site of Ge paired with an interstitial H", "symbol": "Si_Ge–H_i", "charge": "+1", "space_group_of_the_host": "Fd-3m", "series": ["Local modes of an interstitial H paired with another defect, in germanium", "Local modes of Si_Ge–H_i in germanium, by charge", "Local modes of Si_Ge–H_i(+1) across hosts"], "method": "Every value is calculated by DFT, and not measured, in the plane-wave PAW program VASP 6.6.1, and is in the meta-GGA r²SCAN unless it's under another method's name. The cell has 64 sites, on the measured lattice (at 298 K, doi:10.1107/S0021889875010965), with a shifted 2×2×2 k-mesh, a cutoff of 500 eV and the PAW files Ge_d, H_GW and Si. Its charge has a uniform background, and its forces no correction for that. Each run began with a rough one in PBEsol, from neutral atoms, whose mismatch in charge can set off a BRMIX warning there. The form and spin that it starts from were the lowest at this charge in HSE06, in a search of many sites, shapes and spins in our DFT code, on an earlier build, in which this charge is stable for some Fermi levels. That leaves out states whose carrier spreads into the host's bands. Such a search misses a lower form in about 4% of cases. r²SCAN relaxed that start, and moved each light atom (H#1 and Si#2) by ±0.02 Å along three axes. The other force constants began as the perfect supercell's in r²SCAN, with guessed springs for new bonds. Those that a local mode needs were then calculated, by further moves along it, until at least 95% of it lay along calculated moves. That analysis is by our own code. To compare methods, r²SCAN, the screened hybrid HSE06 and the GGAs PBEsol and RPBE were each set to relax the defect in a cell of 64 sites with one k-point, and to move it there along the highest of those modes, up to three (only the highest of a degenerate set), allowing for a small change in their shape. All keep that one lattice. Each method's own would change its values. A stretch's anharmonic levels solve Schrödinger's equation on r²SCAN's curve along that mode alone. That leaves out its coupling to bends, rotation and the neighbours' own motion, which matters most for H between two atoms or in a strong hydrogen bond. There is no dispersion term, spin–orbit coupling, temperature or zero-point expansion of the lattice.", "lab_check": "For modes of H, r²SCAN passed a check against 43 measured lines, mostly stretches, in Si, Ge, III–V and II–VI compounds and oxides. Taking the anharmonic fundamental where one is given, it was 3.3% off on average and 12% at worst, and its changes between defects in one host were 15% off, with the right sign in all 61 that were over 3%. Ten of those stretches have only a harmonic value, which was 5% too high on average. With the same anharmonic shifts, HSE06 was about 4% off (mostly too high), PBEsol 6% (mostly too low) and RPBE 3%. For modes of heavier atoms, r²SCAN passed a check against 45 measured lines in semiconductors, with none in an oxide. It found no mode for one. Its harmonic values of the rest were 2.0% off on average and 9% at worst, and its changes between defects in one host were 8% off, with the right sign in 269 of the 270 that were over 3%. HSE06 was about 2% off, and PBEsol and RPBE 3 to 4% too low. Over both H and heavier atoms, 45 isotope shifts were 4.6% off. Most of the measured lines were read in abstracts, reviews and tables, and no mode in a gap of the host's bands was among them.", "known_error": "No larger cell was tried in this host. In silicon, a cell of this size with this k-mesh mostly gave wavenumbers up to 3% lower than one of 216 sites, and another structure for H beside Pt or Ag. Harder PAW files at 950 eV changed 115 defects' modes by 0.5% on average and 7% at most. Moving every atom changed three defects' by at most 0.2%. A mode near a band's edge can count as local in one cell and not in another, and one can be missed if it's weakly localised, above all in a gap, or if it lies mostly on a displaced neighbour. Under 1,000 cm⁻¹ HSE06's values, which come from its forces, are now and then rough. ", "definitions": "A local mode here lies outside the perfect crystal's phonon bands (over 1% above their top, or in a gap and 2.5% clear of them), and has at least 30% of its kinetic energy on the light atoms and their neighbours. The defect's other atoms may have modes of their own, which are given apart, and only where they were calculated and lie over 2% above the bands. The point group is that of the atoms within about 3 Å of the defect, to 0.05 Å. Modes that it makes degenerate are given as one, at their mean, since the cell's shape and its k-points can split them, and can lower the point group too. Wavenumbers are harmonic unless they're called anharmonic, and are for each element's commonest isotope. Whether a mode shows in infrared absorption or Raman scattering isn't calculated. A light atom's force constants and own wavenumbers are with every other atom held, along its three principal axes, and aren't lines of a spectrum. Its quartiles are those of the wavenumbers among which its kinetic energy along that axis is shared once all atoms move. Inside the host's bands these are rough, since they rest mostly on the perfect crystal's force constants, and are no sharp lines. A small v is a vacancy.", "notes": ["PBEsol has no value for a mode that may mix strongly with others in that method, or that it found unstable.", "RPBE has no value for a mode that may mix strongly with others in that method, or that it found unstable."], "structure_in_r²SCAN": {"shape": "One H lies between the sites, with 1 Si at 1.57 Å and 1 Ge at 1.69 Å. One Si lies 0.37 Å from a 4-fold site of Ge, with 1 H at 1.57 Å and 3 Ge at 2.38 Å. Those two atoms are 1.57 Å apart.", "point_group": "C3v", "atoms_Å": {"H#1": "0.000 0.000 0.000", "Si#2": "-0.901 0.915 0.904", "Ge#3": "0.979 -0.966 -0.977", "Ge#4": "-2.134 2.149 -0.720", "Ge#5": "0.723 2.148 2.137", "Ge#6": "-2.135 -0.708 2.138"}, "largest_force_left_eV/Å": 0.01}, "electrons_in_r²SCAN": {"net_spin_μB": 0, "least_gap_within_one_spin_at_the_k_point_eV": 0.85, "energies_of_other_net_spins_above_it_unrelaxed_with_64_sites_and_one_k_point_eV": {"2 μB": 0.78}}, "top_of_the_host's_phonon_bands_in_r²SCAN": "297 cm⁻¹, from the force constants of a perfect cell of 216 sites.", "local_modes": [{"r²SCAN_wavenumber_cm⁻¹": 1964, "degeneracy": 1, "lies": "562% above the host's phonon bands", "motion": "H#1 moves to and fro between Si#2 and Ge#3, lengthening one distance as it shortens the other: an asymmetric stretch.", "shares_of_its_kinetic_energy": {"H#1": 0.99}, "moves_for_a_longest_of_1": {"H#1": "0.58 -0.58 -0.58"}, "changes_of_bonds_with_those_moves": {"H#1–Si#2": 1.02, "H#1–Ge#3": -1.0}, "direction_of_H#1's_move": "0° from a ⟨111⟩ direction", "isotopes_in_r²SCAN": [{"change": "D in place of H at H#1", "wavenumber_cm⁻¹": 1397, "shift_cm⁻¹": -566.9, "ratio_of_H's_to_D's": 1.406}], "anharmonic_in_r²SCAN": {"fundamental_cm⁻¹": "not given, as the stretch pulls on the neighbours too hard for one coordinate to describe it, which makes its harmonic value rough too", "change_in_Si#2–H#1_in_Å_and_energy_in_eV": ["-0.337 1.154", "-0.168 0.228", "0.000 0.000", "0.168 0.192", "0.337 0.866"]}, "by_method_with_64_sites_and_one_k_point_cm⁻¹": {"r²SCAN": 1949, "HSE06": 1989, "PBEsol": 1876, "RPBE": 1923}, "methods'_range_as_%_of_their_mean": 5.9}, {"r²SCAN_wavenumber_cm⁻¹": 404, "degeneracy": 2, "split_in_this_cell_into_cm⁻¹": [404, 404], "lies": "36% above the host's phonon bands", "shares_of_its_kinetic_energy": {"Si#2": 0.75, "H#1": 0.07, "Ge#4": 0.06, "Ge#5": 0.06, "Ge#6": 0.06}, "isotopes_in_r²SCAN": [{"change": "D in place of H at H#1", "wavenumber_cm⁻¹": 402, "shift_cm⁻¹": -2.5, "ratio_of_H's_to_D's": 1.006}, {"change": "³⁰Si in place of ²⁸Si at Si#2", "wavenumber_cm⁻¹": 394, "shift_cm⁻¹": -10.0}], "by_method_with_64_sites_and_one_k_point_cm⁻¹": {"r²SCAN": 412, "HSE06": 417, "PBEsol": 398, "RPBE": 410}, "methods'_range_as_%_of_their_mean": 4.5}, {"r²SCAN_wavenumber_cm⁻¹": 362, "degeneracy": 2, "split_in_this_cell_into_cm⁻¹": [363, 361], "lies": "22% above the host's phonon bands", "motion": "H#1 moves across its bonds to Si#2 and Ge#3: a bend, or wag.", "shares_of_its_kinetic_energy": {"H#1": 0.82, "Si#2": 0.06, "Ge#6": 0.03, "Ge#4": 0.03, "Ge#5": 0.02}, "isotopes_in_r²SCAN": [{"change": "D in place of H at H#1", "no_value": "It then mixes with other modes, or no longer counts as local."}, {"change": "³⁰Si in place of ²⁸Si at Si#2", "wavenumber_cm⁻¹": 361, "shift_cm⁻¹": -0.8}], "by_method_with_64_sites_and_one_k_point_cm⁻¹": {"r²SCAN": 371, "HSE06": 358}, "methods'_range_as_%_of_their_mean": 3.6}, {"r²SCAN_wavenumber_cm⁻¹": 334, "degeneracy": 1, "lies": "12% above the host's phonon bands", "shares_of_its_kinetic_energy": {"Si#2": 0.75, "Ge#3": 0.1, "Ge#5": 0.04, "Ge#4": 0.03, "H#1": 0.02}, "moves_for_a_longest_of_1": {"H#1": "0.19 0.92 0.03", "Si#2": "-0.57 0.59 0.57", "Ge#3": "0.13 -0.13 -0.13", "Ge#4": "0.09 -0.09 0.01", "Ge#5": "-0.01 -0.10 -0.09", "Ge#6": "0.06 0.02 -0.06"}, "changes_of_bonds_with_those_moves": {"H#1–Si#2": 0.55, "H#1–Ge#3": 0.66, "Si#2–Ge#5": -0.32, "Si#2–Ge#4": -0.31, "Si#2–Ge#6": -0.27}, "direction_of_Si#2's_move": "1° from a ⟨111⟩ direction", "isotopes_in_r²SCAN": [{"change": "D in place of H at H#1", "wavenumber_cm⁻¹": 334, "shift_cm⁻¹": -0.1, "ratio_of_H's_to_D's": 1.0}, {"change": "³⁰Si in place of ²⁸Si at Si#2", "wavenumber_cm⁻¹": 325, "shift_cm⁻¹": -8.4}]}], "light_atoms_in_r²SCAN": [{"atom": "H#1", "neighbours_Å": {"Si#2": 1.571, "Ge#3": 1.687}, "angle_between_them_°": 179, "principal_axes": [{"axis": "-0.58 0.58 0.58", "force_constant_eV/Å²": 14.1, "own_wavenumber_cm⁻¹": 1953, "quartiles_cm⁻¹": [1960, 1960, 1960]}, {"axis": "-0.46 -0.81 0.36", "force_constant_eV/Å²": 0.46, "own_wavenumber_cm⁻¹": 354, "quartiles_cm⁻¹": [360, 360, 360]}, {"axis": "0.68 -0.06 0.73", "force_constant_eV/Å²": 0.46, "own_wavenumber_cm⁻¹": 353, "quartiles_cm⁻¹": [360, 360, 360]}], "harmonic_zero_point_energy_saved_by_D_meV": 48}, {"atom": "Si#2", "neighbours_Å": {"H#1": 1.571, "Ge#5": 2.383, "Ge#4": 2.383, "Ge#6": 2.384}, "principal_axes": [{"axis": "0.74 0.25 0.62", "force_constant_eV/Å²": 13.7, "own_wavenumber_cm⁻¹": 364, "quartiles_cm⁻¹": [360, 400, 400]}, {"axis": "-0.12 -0.86 0.49", "force_constant_eV/Å²": 13.6, "own_wavenumber_cm⁻¹": 364, "quartiles_cm⁻¹": [360, 400, 400]}, {"axis": "-0.66 0.44 0.61", "force_constant_eV/Å²": 13.4, "own_wavenumber_cm⁻¹": 360, "quartiles_cm⁻¹": [330, 330, 330]}]}], "bonds_by_method_with_64_sites_and_one_k_point_Å": {"H#1–Si#2": {"r²SCAN": 1.568, "HSE06": 1.565, "PBEsol": 1.585, "RPBE": 1.566}}, "host_crystal": {"primitive_cell_Å": ["0.0000 2.8289 -2.8289", "-2.8285 -2.8288 0.0000", "0.0000 2.8289 2.8289"], "supercell_matrices": {"64 sites": [[2, 4, 2], [2, 0, 2], [2, 0, -2]]}}, "run_times": ["r²SCAN relaxation, force constants and local modes, in VASP, in the small cell, on a 2×2×2 k-mesh (65 atoms): 5,444 s on 32 vCPUs (AMD EPYC).", "r²SCAN relaxation and displacements, in VASP, in the small cell (65 atoms): 1,199 s on 16 vCPUs (AMD EPYC).", "HSE06 relaxation and displacements, in VASP, in the small cell (65 atoms): 4,300 s on 32 vCPUs (AMD EPYC).", "PBEsol relaxation and displacements, in VASP, in the small cell (65 atoms): 1,070 s on 16 vCPUs (AMD EPYC).", "RPBE relaxation and displacements, in VASP, in the small cell (65 atoms): 1,103 s on 16 vCPUs (Intel Xeon).", "r²SCAN single point at another spin, in VASP, in the small cell (65 atoms): 257 s on 32 vCPUs (AMD EPYC)."]}